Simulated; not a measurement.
{"formula": "Ca2PtSnO6", "space_group": "P2_1/c", "property": "point defect", "of": {"defect": "O vacancy", "site": ["O", "4e", 0.1398, 0.2014, 0.4462]}, "method": {"name": "r²SCAN supercell at one k-point, searched from several starting structures in PBEsol, corrected for its size, and set against HSE06's band edges", "program": "VASP 6.6.1, with our DFT code for the band edges and the permittivity, and pydefect 0.10.1 for the correction", "known_error": "Seven anion vacancies' levels were 0.6 eV from measured ones on average; formation energies were 0.5 eV off for Schottky and Frenkel pairs, nearly all in halides, and a like calculation of neutral oxygen vacancies was 0.8 eV off."}, "notes": ["O₂ is taken as no richer than at 1000 K and 1 bar, and all else is at 0 K.", "The remaining notes are on the crystal's structure and ground state.", "In our tests on compounds of Rh, Ir, Pd, Pt or Au with oxygen or a halogen, the gap in r²SCAN was typically 30 to 50% narrower than HSE06's, which may itself be too wide."], "caution": "Some of these results are doubtful; see the notes after them.", "structure": {"cell": {"a": 5.456, "b": 5.64, "c": 9.451, "beta": 124.56}, "sites": [["Ca", "4e", 0.2319, 0.0589, 0.7487], ["Pt", "2a", 0, 0, 0], ["Sn", "2d", 0.5, 0, 0.5], ["O", "4e", 0.1398, 0.2014, 0.4462], ["O", "4e", 0.245, 0.6999, 0.4441], ["O", "4e", 0.3537, 0.0382, 0.2471]], "relaxed_in": "r²SCAN", "starting_structure": "a calculated one from the Alexandria database"}, "values": {"host_band_gap_eV": 2.76, "stable_charges": [2, 1, 0, -1], "transition_levels": [{"charges": "+2/+1", "above_valence_band_eV": 0.44, "below_conduction_band_eV": 2.31}, {"charges": "+1/0", "above_valence_band_eV": 1.11, "below_conduction_band_eV": 1.64}, {"charges": "0/-1", "above_valence_band_eV": 2.46, "below_conduction_band_eV": 0.3}], "formation_energy_with_fermi_level_at_valence_band_top_eV": {"+2": 0.65, "+1": 1.09, "0": 2.2, "-1": 4.66, "-2": 7.43}, "formation_energy_with_fermi_level_in_mid_gap_eV": 2.2, "growth_for_these_energies": {"favours_the_defect": "most", "chemical_potentials_from_elements_at_0_K_eV": {"O": -1.17}, "in_equilibrium_with": ["the phases into which the crystal would decompose, in its place", "elemental Pt", "solid CaPtO₃ from the Materials Project", "solid CaSnO₃ from the Materials Project", "solid Ca₂SnO₄ from the Materials Project"]}, "opposite_growth": {"chemical_potentials_from_elements_at_0_K_eV": {"O": -1.1}, "in_equilibrium_with": ["the phases into which the crystal would decompose, in its place", "O₂ gas at 1000 K and 1 bar"], "adds_to_formation_energy_eV": 0.07}, "unpaired_electrons": {"+2": 0, "+1": 1, "0": 0, "-1": 1}, "capture_of_a_carrier": {"charge_before": 1, "captures": "electron", "zero_phonon_line_eV": 1.64, "relaxation_energy_eV": 0.7, "mean_phonon_energy_meV": 43, "huang_rhys_factor": 16.4, "classical_barrier_to_nonradiative_capture_eV": 0.31, "emission_peak_if_radiative_eV": 0.94, "emission_width_at_300_K_eV": 0.5}}, "ground_state": {"method": "r²SCAN", "program": "our DFT code", "energy_above_hull_meV_per_atom": 37, "magnetic_order": "none"}, "notes_on_the_results": {"notes": ["Charges from +2 to −2 were calculated, in a supercell of 80 atoms whose images lie 10.9 Å apart. There, at one mean-value k-point, away from Γ, VASP relaxed 13 defect structures with PBEsol, and then, with r²SCAN, the best at each charge that the defect held. A relaxation stops, often at its first step in the second functional, once it is predicted to gain under 4 meV more in the first or 8 meV in the second, and that gain is counted. One that runs out of steps may have up to 50 meV left. The size correction (after Kumagai and Oba) uses a static permittivity of 12.8 to 15.7 by axis. Of three sites it is on the one that is lowest at a charge of +2, by 0.05 and 0.09 eV in PBEsol. Its other charges were started only there, and on another site its levels may differ.", "Aligned by the mean electrostatic potential, HSE06's valence-band top lies 0.91 eV below r²SCAN's, and its conduction-band bottom 0.26 eV above r²SCAN's, whose gap is 1.59 eV with the supercell's settings. These values leave out spin–orbit coupling, which narrows the ground state's gap by 0.09 eV. Unless it is said below, a deep level stays put while those edges move, so its depth changes by that edge's shift.", "At a charge of +2, its nearest Pt (at first 2.03 Å away) moves about 0.05 Å outwards, its nearest Sn (at first 2.07 Å away) moves about 0.2 Å outwards, and its nearest Ca (at first 2.33 Å away) moves about 0.15 Å outwards. At a charge of +1, with one unpaired electron and 78% of the atoms' spin on one Pt and one O, its nearest Pt (at first 2.03 Å away) moves about 0.05 Å inwards, its nearest Sn (at first 2.07 Å away) moves about 0.15 Å outwards, and its nearest Ca (at first 2.33 Å away) moves about 0.1 Å outwards. At a charge of 0, its nearest Pt (at first 2.03 Å away) moves about 0.3 Å inwards, its nearest Sn (at first 2.07 Å away) moves about 0.05 Å outwards, and its nearest Ca (at first 2.33 Å away) moves about 0.05 Å outwards. At a charge of −1, with one unpaired electron and 39% of the atoms' spin on one Pt and one Sn, its nearest Pt (at first 2.03 Å away) moves about 0.3 Å inwards, its nearest Sn (at first 2.07 Å away) moves about 0.1 Å inwards, and its nearest Ca (at first 2.33 Å away) moves by under 0.05 Å on average.", "These energies put the crystal 37 meV per atom above its competing phases of other formulas, so it is taken as level with them, which narrows the chemical potentials' range or fixes them.", "At a charge of +1 the defect can capture an electron from the conduction-band bottom, which frees 1.64 eV. The atoms then move, by 4.1 amu^½ Å in mass-weighted distance, and give 0.70 eV to phonons, so the emission peaks at 0.94 eV. Of that relaxation, 0.18 eV is the correction for the cell's size, mostly for the ions' polarisation beyond it. The motion and its forces are only those within the cell. By the forces that set off that motion, the phonons' mean energy is 43 meV, and so the Huang–Rhys factor is 16. That makes the band 0.41 eV wide at half its height in the cold, and 0.50 eV at 300 K. The two states' parabolas cross 0.31 eV up, which is the classical barrier to capture without light. Any error in HSE06's gap passes into these energies. Stiff modes rule the phonons' mean energy, so the Huang–Rhys factor is a lower bound. The electron is taken from its band's edge, though by this method it first traps itself in this crystal, by perhaps 0.21 eV, which would lower the zero-phonon line by as much. In our tests in GaN, this method's emission peaks were 0.15 to 0.9 eV too low.", "The level (+2/+1) lies inside r²SCAN's own valence band, and would leave the gap if it moved with that edge to HSE06's. By this method, the last electron at a charge of −1 is bound hardly more deeply, if at all, than one that traps itself in the perfect crystal, which gains perhaps 0.21 eV with its self-interaction avoided. So it may belong or pass to the host, and that charge may not be stable. In such a compound of Pt, HSE06's gap may be too wide as well as too narrow, and the levels' depths err with it. The edges' error also passes into the formation energies of charged states, and of those with a shallow or localised carrier."]}, "run_times": {"this_property": ["Our DFT code, r²SCAN single point (20 atoms, 36 k-points): 11 s on 4 vCPUs (AMD EPYC).", "Our DFT code, HSE06 single point with band energies (20 atoms, 40 k-points, bands at 2 k-points): 87 s on 16 vCPUs (AMD EPYC).", "Our DFT code, r²SCAN single point with band energies (20 atoms, 72 k-points, bands at 4 k-points): 14 s on 4 vCPUs (AMD EPYC).", "Our DFT code, r²SCAN DFPT Γ-point phonons, permittivity and Born charges with their ground state (20 atoms, 72 k-points, further k-points of its own for the field's response): 91 s on 16 vCPUs (AMD EPYC).", "pydefect, finite-size charge corrections, 16 runs: 2 to 3 s each on 4 vCPUs, summing to 35 s.", "Its runs, timed or not, include those on the perfect crystal, and any on an element, but not those behind its hull of competing phases."]}}